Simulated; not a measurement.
{"formula": "SrYNpO6", "space_group": "P-31c", "property": "refractive index and optical absorption", "method": {"name": "r²SCAN by independent particles, moved to HSE06's gap, without excitons, local fields, phonons or spin–orbit coupling", "program": "dft", "known_error": "In our tests on 54 crystals with direct gaps over 1.2 eV, it missed the refractive index measured below the gap by 3% on average, while Abbe numbers were about a quarter too high, and absorption near the edge was often only half the measured."}, "notes": ["The onsets share the error of HSE06's gap. In our three tests on gaps that end in an empty f level, HSE06 without spin–orbit coupling lay 0 to 1.1 eV above the measured optical gap.", "Coordinates of k are in the reciprocal axes of the conventional cell.", "The remaining notes are on the crystal's structure and ground state.", "Where empty 5f levels set the gap, that in r²SCAN can be far narrower than a hybrid functional's, and we haven't tested it against measurement.", "With spin–orbit coupling a gap in r²SCAN is usually too narrow, so it needn't be nearer the real one than the gap without."], "caution": "Some of these results are doubtful; see the notes after them.", "structure": {"cell": {"a": 5.809, "c": 9.96}, "sites": [["Sr", "2b", 0, 0, 0], ["Y", "2c", "1/3", "2/3", 0.25], ["Np", "2d", "2/3", "1/3", 0.25], ["O", "12i", 0.0309, 0.3825, 0.6425]], "relaxed_in": "r²SCAN", "starting_structure": "a calculated one from the Alexandria database"}, "values": {"refractive_index_at_long_wavelengths": 1.99, "electronic_permittivity": 3.94, "refractive_index_at_589_nm": 2.05, "refractive_index_at_589_nm_by_polarisation": {"across c": 2.1, "along c": 1.94}, "birefringence_at_long_wavelengths": 0.146, "birefringence_at_589_nm": 0.161, "abbe_number": 20, "onset_of_direct_absorption_at_1_per_μm_eV": 3.32, "onset_above_band_gap_eV": 0.1, "onset_of_direct_absorption_at_10_per_μm_eV": 4.25, "direct_absorption_at_589_nm_per_μm": 0, "efficiency_of_an_ideal_solar_cell_0.5_μm_thick_by_direct_absorption_percent": 1.9}, "ground_state": {"method": "r²SCAN", "program": "dft", "energy_above_hull_meV_per_atom": 96, "magnetic_order": "none"}, "notes_on_the_results": {"notes": ["Every transition is moved up by 1.69 eV, which makes the least direct gap 3.24 eV, as in HSE06. The band gap in HSE06 is 3.22 eV, and without phonons nothing is absorbed between the two.", "The transition across r²SCAN's least direct gap, at a point near k = (0.32, 0.32, 0.18), is forbidden or nearly so: its Kane energy 2|p|²/m is under 0.01 eV. No transition at that point up to 3.0 eV higher has a mean Kane energy of 1 eV.", "The polarisations' onsets lie close together: their spread, from where one reaches 1 per μm to where all do, is 0.02 eV.", "Up to 10 eV, the mean ε₂, smoothed by 0.1 eV, has 5 peaks, of which the lowest in energy and the most prominent are 0.30 at 3.4 eV, 4.4 at 4.8 eV, 6.9 at 7.5 eV and 5.6 at 8.8 eV.", "The shift exceeds the gap that it corrects, so the strength of the absorption near the edge is uncertain. With an empty 5f shell, the real absorption can begin far under HSE06's gap. UO₃'s begins about 1 eV under it (Wei et al., Chem. Sci. 16, 6744, 2025), and uranyl salts absorb from 2.5 eV (Skrodzki et al., Sci. Rep. 8, 11629, 2018), though our HSE06 gives UO₂F₂ a gap of 5.0 eV. If p, d or f levels of Np form a band edge, spin–orbit coupling mixes them, which can brighten a weak or forbidden transition, though not one that parity forbids. r²SCAN misplaces the f levels of Np, so the transitions from or to them are unreliable.", "Spin–orbit coupling, which is left out, narrows the least direct gap by 0.35 eV, and may move the onsets by as much. A solar cell's efficiency could be far from this one."]}, "run_times": {"this_property": ["HSE06 single point with band energies (18 atoms, 48 k-points, bands at 4 k-points): 79 s on 16 vCPUs (AMD EPYC).", "r²SCAN single point with independent-particle optics, 2 runs (18 atoms, 75 k-points): 22 s (1 k-point for the optics, 72 empty bands) and 6.5 min (104 empty bands, k·p interpolation between the k-points) on 4 vCPUs (AMD EPYC).", "Together these used 48 vCPU-minutes."]}}